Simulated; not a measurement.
{"formula": "FeInCr2O8", "space_group": "C2/m", "property": "effective masses", "method": {"name": "r²SCAN+U without spin–orbit coupling or phonons, as the bare bands' conductivity masses, averaged over each edge's carriers at 300 K", "program": "The DFT code and BoltzTraP2 26.3.1", "known_error": "Our tests don't cover masses that fail their checks, or that are from a gap under 0.1 eV."}, "notes": ["Carrier masses, by BoltzTraP2 on the DFT code's bands in r²SCAN+U without spin–orbit coupling, whose gap is 0.06 eV. They are averaged over the carriers in all of a band edge's valleys at 300 K, with one relaxation time. Below, k is in the reciprocal axes of the conventional cell. The figures in these notes are only a guide, and aren't given as values.", "These masses can depend strongly on the U, and with the same U two codes differed by a quarter in one of our tests. Real carriers in such a crystal may hop as small polarons, which are left out.", "The remaining notes are on the crystal's structure and ground state.", "In our tests on oxides, the gap in r²SCAN with a U missed measured ones by 0.5 eV on average, and was about as often too wide as too narrow.", "r²SCAN+U can choose the wrong magnetic order, or give one to a crystal that really has none."], "caution": "Some of these results are doubtful; see the notes after them.", "structure": {"cell": {"a": 8.377, "b": 5.595, "c": 6.502, "beta": 90.92}, "sites": [["Fe", "2a", 0, 0, 0], ["In", "2c", 0, 0, 0.5], ["Cr", "4i", 0.358, 0, 0.2459], ["O", "4i", 0.2293, 0, 0.0508], ["O", "4i", 0.2519, 0, 0.4576], ["O", "8j", 0.0271, 0.2423, 0.7618]], "relaxed_in": "r²SCAN+U (U = 2.5 eV on Fe and 1 eV on Cr)", "starting_structure": "a calculated one from the Open Quantum Materials Database"}, "values": {"electron_mass_mₑ": null, "hole_mass_mₑ": null}, "ground_state": {"method": "r²SCAN+U", "program": "dft", "energy_above_hull_meV_per_atom": 88, "magnetic_order": "ferrimagnetic", "kind_of_order_is_decided_in_this_method": false}, "notes_on_the_results": {"notes": ["Electrons, whose edge lies at a point near k = (0.44, 0.02, −0.49): 0.59 mₑ at 12° from the normal to the bc plane, 1.79 along b and 3.16 at 12° from c, with a harmonic mean of 1.17. Their density-of-states mass, that of one band with both spins which would hold as many carriers as all their valleys do, is 1.87 mₑ. At the edge's own wavevector, the next band of its spin lies 0.38 eV higher. Among the states within 0.1 eV of the edge, that vertical distance falls to about 0.13 eV. The other spin's edge lies about 1.20 eV higher.", "Holes, whose edge lies at a point near k = (0.4, 0.26, −0.1): 1.56 mₑ at 4° from the normal to the bc plane, 2.73 along b and 4.96 at 4° from c, with a harmonic mean of 2.48. Their density-of-states mass, that of one band with both spins which would hold as many carriers as all their valleys do, is 5.12 mₑ. At the edge's own wavevector, the next band of its spin lies 0.57 eV lower. Among the states within 0.1 eV of the edge, that vertical distance falls to about 0.17 eV. The other spin's edge lies about 1.76 eV lower.", "With a gap under 0.1 eV the masses are unsure, since a slight error in the levels could close it, or change a light mass greatly.", "The remaining notes are on the crystal's structure and ground state.", "The magnetic order is undecided, since the lowest states are too close to rank with confidence.", "In its magnetic order, a distortion shifts atoms by up to 0.01 Å, which is averaged out in the structure that is given."]}, "run_times": {"this_property": ["r²SCAN+U single point with band energies, 6 runs (12 atoms, 576 k-points, spin-polarised): from 23 s (bands at 2 k-points) to 53 s (bands at 320 k-points) on 16 vCPUs (AMD EPYC), summing to 3.9 min.", "BoltzTraP2, band interpolation and Boltzmann transport (12 atoms, 4 bands, 593 irreducible k-points): 7 s on 4 vCPUs (AMD EPYC).", "Together these used 63 vCPU-minutes."]}}